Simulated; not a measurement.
{"formula": "Sc4CoAs", "space_group": "Pnma", "property": "electric field gradients and quadrupole couplings", "method": {"name": "r²SCAN", "program": "dft", "known_error": "In our tests on 74 crystals, none a known magnet or with a U, 83 quadrupole couplings lay typically 10% from the measured ones, but small ones can be far off, and in four salts with nearly degenerate d orbitals Fe's Mössbauer splittings were mostly 1.6 to 3 times too large."}, "notes": ["The gradients are for atoms at rest. Vzz is the tensor's principal value of largest size. A coupling is the size of eQVzz/h, for the isotope's tabulated quadrupole moment Q (Stone, IAEA, INDC(NDS)-0833, 2021). A site's number counts its element's sites in the structure's order.", "The gradients are those of the magnetic state, whose order, uneven filling of the orbitals or slight distortion can give a site a gradient or an asymmetry that the structure's symmetry forbids. Where it makes a site's atoms differ, the largest is given. An NQR line leaves out the hyperfine field of that order, which would split it.", "The remaining notes are on the crystal's structure and ground state.", "r²SCAN puts the magnetic metals Cr, Fe and Co too low in energy beside many of their compounds, so one that has been made can seem unstable, most of all where that element is among its competing phases.", "r²SCAN can give a metal moments that are too large, or that the real one lacks, and can choose the wrong order."], "caution": "Some of these results are doubtful; see the notes after them.", "values": {"sites": {"Sc1": {"Vzz_1e21_V_per_m2": 0.73, "asymmetry": 0.27, "isotope": "45Sc", "quadrupole_coupling_size_MHz": 3.87, "highest_NQR_line_MHz": 0.823}, "Sc2": {"Vzz_1e21_V_per_m2": -1.63, "asymmetry": 0.11, "isotope": "45Sc", "quadrupole_coupling_size_MHz": 8.69, "highest_NQR_line_MHz": 1.86}, "Sc3": {"Vzz_1e21_V_per_m2": -2.44, "asymmetry": 0.54, "isotope": "45Sc", "quadrupole_coupling_size_MHz": 13.0, "highest_NQR_line_MHz": 2.69}, "Sc4": {"Vzz_1e21_V_per_m2": 2.66, "asymmetry": 0.54, "isotope": "45Sc", "quadrupole_coupling_size_MHz": 14.1, "highest_NQR_line_MHz": 2.94}, "Co": {"Vzz_1e21_V_per_m2": -3.97, "asymmetry": 0.56, "isotope": "59Co", "quadrupole_coupling_size_MHz": 40.3, "highest_NQR_line_MHz": 8.35}, "As": {"Vzz_1e21_V_per_m2": 2.16, "asymmetry": 0.8, "Vzz_axis": "at 73° to its shortest bond (to Sc)", "isotope": "75As", "quadrupole_coupling_size_MHz": 16.2, "highest_NQR_line_MHz": 8.93}}}, "structure": {"cell": {"a": 7.184, "b": 3.822, "c": 16.97}, "sites": [["Sc", "4c", 0.012, 0.25, 0.0673], ["Sc", "4c", 0.0317, 0.25, 0.7821], ["Sc", "4c", 0.1372, 0.25, 0.5538], ["Sc", "4c", 0.1445, 0.25, 0.353], ["Co", "4c", 0.246, 0.25, 0.9419], ["As", "4c", 0.2662, 0.25, 0.1911]], "relaxed_in": "r²SCAN", "starting_structure": "a calculated one from the Alexandria database"}, "ground_state": {"method": "r²SCAN", "program": "dft", "energy_above_hull_meV_per_atom": 30, "magnetic_order": "ferromagnetic", "kind_of_order_is_decided_in_this_method": false}, "notes_on_the_results": {"notes": ["By Löwdin's projections, As's p orbital along the axis of Vzz holds 1.40 electrons, and the two across it 1.41 each on average. These counts move charge from anions to cations, so they compare only between sites with like neighbours, and to about 0.03 electron. In our tests an imbalance of under 0.2 electron followed the gradient poorly.", "At Sc1, Sc2, Sc3, Sc4 and Co, a coarser mesh of k-points may change the gradient by up to a quarter, or by 0.04 × 10²¹ V/m² where it is small.", "Where the asymmetry is near 1, Vzz's sign and axis say little.", "The remaining notes are on the crystal's structure and ground state.", "The magnetic order is undecided, since the lowest states are too close to rank with confidence."]}, "run_times": {"this_property": ["r²SCAN single point with electric field gradients, 2 runs (24 atoms, spin-polarised): 3.0 min (180 k-points) and 7.0 min (420 k-points) on 16 vCPUs (Intel Xeon).", "r²SCAN single point (24 atoms, 180 k-points, spin-polarised): 4.4 min on 16 vCPUs (Intel Xeon).", "Together these used 3.8 vCPU-hours."]}}